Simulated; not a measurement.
{"material": "amorphous SiO₂/largely crystalline HfO₂ with an oxide layer of 75% Yb and 25% In", "family": "dipole layers between amorphous silica and largely crystalline hafnia", "design": {"dopant": "Yb", "codopant": "In", "share": 25}, "added_cations_1e14_per_cm2": {"In": 1.81, "Yb": 5.44}, "method": "Learned potentials made this structure. NEP89 quenched the two films, and PET-MAD relaxed them, and then, with every mass set to 25 u, melted the middle of the stack at 5000 K, held it at 3200 K for 4.5 ps, cooled it to 1400 K in 9 ps and then to 100 K, and relaxed it. r²SCAN in VASP at 420 eV (PAW, Γ point, dipole correction) then relaxed it for up to 12 steps, towards 0.12 eV/Å. Atoms tagged 0 stayed where the potentials put them, and those tagged 2 moved as one body. A threshold shift is the vacuum step of a blank, which is the same stack with a layer of HfO₂, less this stack's. The learned potential is poor for open 4f shells, so it melted Lu in place of Yb, and only the DFT relaxation tells the two apart. There Yb is trivalent, with its 4f electrons held in the core, so their levels are left out of the gap. Our DFT code has no PAW file of Eu, Gd or Yb with 4f in the core, so VASP calculated these cells. The undoped ones are our DFT code's.", "check_against_measurements": "This method missed its check: for six elements, differences between mean shifts were 0.32 V off, where 0.25 was allowed and predicting no change gives 0.44. That supports a large change's direction, and not its size. The other quantities are unchecked. No measured shift was compared for In. No measured shift was compared for Yb.", "limits": "There is no silicon channel, gate metal or fixed charge, and the layer was put at the interface by hand. The potentials have no explicit long-range electrostatics. PET-MAD's energies favour large dipoles more than r²SCAN's do, so it probably exaggerates differences between layers. The slab's free faces can set its gap. The melt's height is fixed by an assumed volume for each oxide, which the added thickness mostly repeats.", "note": "This is one small glass. Its step scatters from glass to glass by 0.6 to 1.2 V, depending on the layer, so only the mean of many is a prediction. A state's shares are of its weight inside VASP's PAW spheres, and another division would give other shares.", "zero_of_the_shifts": "The blank only adds HfO₂ to HfO₂, which should shift nothing, yet its vacuum step lies 0.26 ± 0.05 V from that of the stack with no layer, for an unknown cause. So the zero of these shifts is unsure by about that much, and those from the blank were mostly more negative than the measured ones. This layer's mean shift is negative from the blank and positive from the stack with no layer, so the calculation doesn't show which way it moves a threshold.", "threshold_shift_of_all_cells_V": {"mean": -0.165, "standard_error": 0.072, "cells": 125, "mean_from_the_stack_with_no_layer": 0.103}, "r2SCAN": {"vacuum_step_hafnia_less_silica_eV": -0.975, "slab_gap_eV": 3.857, "highest_filled_state_shares": {"Si": 0.01, "O": 0.9, "Hf": 0.0, "Yb": 0.07, "In": 0.01}, "lowest_empty_state_shares": {"Si": 0.0, "O": 0.17, "Hf": 0.79, "Yb": 0.03, "In": 0.01}, "threshold_shift_V": 0.578, "largest_force_left_eV_per_angstrom": 0.199, "dopants": {"In": {"effective_coordination_number": 4.63, "oxygen_bond_angstrom": 2.103, "share_of_its_oxygens_on_Si": 0.7, "share_of_its_oxygens_on_Hf": 0.4}, "Yb": {"effective_coordination_number": 5.8, "oxygen_bond_angstrom": 2.234, "share_of_its_oxygens_on_Si": 0.37, "share_of_its_oxygens_on_Hf": 0.7}}, "Si_O_Si_bridges": 40, "oxygens_on_one_Si": 16, "O_O_bonds": 0}, "structure_from_the_learned_potentials": {"cell_angstrom": [10.5, 10.5, 30.0], "elements": "Si O O Si Si Si Si O O Si Si O Si O O O O O O Si O O Si O O O O Si O Si O Si O O O O O O Si O O O Si O Si O Si Si O Si O Si Si O O Si O O O O O O O Si O Si O O O O O O O O O O Hf O O O O O O Hf Hf O Hf Hf Hf Hf O Hf O O Hf Hf Hf O O O O O O Hf Hf O O O O O O O Hf O O Hf O O O O O Hf O Hf O O O O O O O Hf O Hf O Hf Hf O O O Hf O Hf Hf O O O O O Yb Yb Yb O O O O Yb In Yb In Yb O O O", "tags": "11100111110010101000110110011010100010101011100001110010100110110111010111121121121111111211121121112122112111212211122121112212122112112111221111111111111111111111", "positions_angstrom": [[1.84, 1.518, 14.465], [4.266, 4.34, 10.835], [3.664, 7.971, 11.558], [3.596, 3.694, 6.597], [5.059, 10.08, 8.417], [4.82, 7.676, 15.881], [9.306, 8.942, 13.74], [7.854, 9.548, 14.235], [6.76, 7.47, 12.111], [2.147, 7.423, 11.316], [6.963, 6.134, 8.185], [6.933, 4.547, 8.475], [10.119, 9.247, 10.859], [4.485, 0.013, 5.207], [7.634, 2.045, 14.138], [4.47, 0.942, 7.721], [2.085, 1.933, 12.895], [0.477, 1.61, 7.864], [4.698, 9.013, 7.269], [1.615, 8.083, 7.056], [6.506, 2.041, 20.103], [10.312, 5.851, 9.287], [4.222, 6.594, 6.55], [0.473, 4.492, 11.503], [8.002, 3.258, 10.773], [10.227, 4.294, 7.206], [6.672, 10.283, 8.584], [4.352, 9.441, 11.408], [0.409, 2.141, 14.935], [5.058, 1.201, 6.204], [8.697, 4.554, 13.332], [3.952, 9.093, 5.806], [10.094, 10.435, 9.743], [4.401, 7.62, 5.269], [2.312, 8.982, 5.847], [0.42, 6.954, 6.984], [2.152, 6.142, 10.323], [8.428, 6.353, 7.482], [4.223, 3.196, 9.638], [5.656, 6.439, 7.292], [1.071, 8.508, 10.775], [4.059, 3.789, 8.145], [3.247, 1.568, 11.834], [3.191, 2.094, 10.288], [7.176, 3.203, 9.364], [4.502, 2.638, 5.753], [7.608, 0.792, 7.685], [0.862, 3.185, 7.681], [8.03, 2.126, 8.556], [7.676, 7.222, 10.855], [1.698, 6.947, 12.812], [0.965, 5.025, 10.092], [9.959, 5.845, 7.723], [2.048, 3.235, 6.581], [8.889, 8.257, 10.539], [10.395, 0.1, 8.118], [6.822, 7.077, 9.477], [1.39, 3.783, 9.108], [3.802, 5.15, 5.949], [4.471, 9.653, 9.811], [3.189, 10.477, 11.866], [8.996, 0.065, 7.256], [8.371, 5.751, 11.102], [4.888, 3.894, 12.265], [0.916, 9.347, 7.857], [7.964, 4.404, 11.894], [5.723, 2.566, 9.693], [2.273, 0.063, 15.026], [6.688, 1.162, 6.369], [6.391, 4.479, 12.405], [2.917, 7.122, 7.465], [5.647, 9.86, 12.222], [10.186, 9.555, 17.792], [3.307, 0.155, 20.585], [0.682, 8.625, 20.262], [6.602, 0.364, 24.793], [10.214, 4.387, 18.643], [6.825, 3.353, 17.337], [8.532, 6.141, 23.153], [0.858, 2.145, 17.786], [2.755, 10.296, 17.926], [9.796, 4.1, 22.412], [4.694, 2.24, 12.404], [9.875, 0.987, 18.546], [6.89, 10.163, 19.884], [7.601, 7.266, 15.94], [4.53, 0.343, 16.879], [5.096, 6.806, 20.143], [0.022, 2.481, 21.403], [5.129, 5.941, 23.663], [8.927, 6.001, 18.076], [5.466, 2.389, 21.908], [9.194, 7.335, 13.467], [3.442, 9.532, 23.621], [1.256, 3.712, 16.033], [10.206, 6.059, 21.897], [7.468, 7.719, 22.447], [8.536, 1.123, 16.986], [2.813, 2.545, 15.335], [6.164, 5.302, 19.112], [6.514, 4.942, 24.637], [4.228, 2.37, 17.713], [0.234, 7.642, 22.917], [5.362, 9.983, 23.603], [2.967, 6.236, 17.773], [6.263, 8.474, 20.788], [7.276, 2.807, 22.703], [6.016, 6.212, 21.878], [8.835, 10.494, 20.148], [3.393, 7.825, 21.227], [1.854, 2.604, 22.538], [10.445, 5.921, 19.937], [2.606, 0.676, 22.366], [5.927, 8.011, 23.773], [1.348, 3.56, 20.145], [5.629, 3.285, 18.9], [3.538, 5.441, 19.714], [6.247, 0.396, 21.986], [4.488, 4.228, 22.64], [5.319, 1.317, 15.338], [3.375, 6.672, 24.165], [2.789, 4.293, 21.396], [7.866, 8.618, 18.545], [9.711, 7.756, 18.997], [8.41, 9.398, 23.064], [9.754, 0.932, 22.508], [10.116, 9.066, 15.162], [8.766, 2.528, 24.742], [0.817, 0.888, 20.275], [1.702, 5.767, 22.13], [4.322, 1.418, 23.189], [2.561, 8.964, 19.601], [9.387, 2.789, 19.644], [8.044, 1.057, 23.624], [4.078, 2.87, 20.425], [10.051, 9.502, 21.769], [8.168, 4.184, 23.838], [8.941, 7.712, 20.978], [3.337, 4.927, 16.204], [1.472, 7.62, 18.072], [2.325, 7.8, 22.921], [1.32, 9.731, 22.669], [8.191, 2.8, 15.814], [7.12, 5.746, 17.126], [1.103, 5.176, 14.733], [4.025, 7.883, 18.771], [3.126, 7.639, 15.996], [9.689, 3.907, 16.636], [6.859, 4.689, 15.395], [3.037, 6.091, 14.258], [8.188, 9.332, 16.465], [4.795, 3.438, 15.525], [4.167, 4.429, 13.6], [5.365, 9.169, 16.066], [5.065, 7.026, 14.433], [5.216, 6.583, 17.048], [7.16, 6.466, 13.912], [10.455, 5.678, 13.075], [2.51, 1.81, 19.122], [6.415, 0.509, 13.647], [1.382, 9.164, 16.347], [5.868, 0.136, 18.271], [9.911, 9.718, 12.431], [1.434, 4.863, 17.779]]}, "structure_after_r2SCAN": {"cell_angstrom": [10.5, 10.5, 30.0], "elements": "Si O O Si Si Si Si O O Si Si O Si O O O O O O Si O O Si O O O O Si O Si O Si O O O O O O Si O O O Si O Si O Si Si O Si O Si Si O O Si O O O O O O O Si O Si O O O O O O O O O O Hf O O O O O O Hf Hf O Hf Hf Hf Hf O Hf O O Hf Hf Hf O O O O O O Hf Hf O O O O O O O Hf O O Hf O O O O O Hf O Hf O O O O O O O Hf O Hf O Hf Hf O O O Hf O Hf Hf O O O O O Yb Yb Yb O O O O Yb In Yb In Yb O O O", "tags": "11100111110010101000110110011010100010101011100001110010100110110111010111121121121111111211121121112122112111212211122121112212122112112111221111111111111111111111", "positions_angstrom": [[1.635, 1.923, 14.433], [4.253, 4.449, 10.775], [3.551, 8.079, 11.563], [3.596, 3.694, 6.597], [5.059, 10.08, 8.417], [4.575, 8.127, 15.845], [9.167, 9.204, 13.699], [7.672, 9.785, 14.117], [6.628, 7.688, 11.989], [2.056, 7.522, 11.224], [6.963, 6.134, 8.185], [6.933, 4.547, 8.475], [10.076, 9.331, 10.834], [4.485, 0.013, 5.207], [7.272, 2.315, 14.159], [4.47, 0.942, 7.721], [1.879, 2.097, 12.823], [0.477, 1.61, 7.864], [4.698, 9.013, 7.269], [1.615, 8.083, 7.056], [6.281, 2.552, 19.982], [10.241, 5.816, 9.306], [4.222, 6.594, 6.55], [0.491, 4.579, 11.538], [8.008, 3.396, 10.786], [10.227, 4.294, 7.206], [6.672, 10.283, 8.584], [4.222, 9.561, 11.414], [0.205, 2.56, 14.899], [5.058, 1.201, 6.204], [8.74, 4.37, 13.434], [3.952, 9.093, 5.806], [10.019, 10.498, 9.715], [4.401, 7.62, 5.269], [2.312, 8.982, 5.847], [0.42, 6.954, 6.984], [2.096, 6.227, 10.251], [8.428, 6.353, 7.482], [4.238, 3.242, 9.643], [5.656, 6.439, 7.292], [1.038, 8.646, 10.669], [4.059, 3.789, 8.145], [3.092, 1.706, 11.832], [3.162, 2.183, 10.277], [7.19, 3.22, 9.38], [4.502, 2.638, 5.753], [7.608, 0.792, 7.685], [0.862, 3.185, 7.681], [8.03, 2.126, 8.556], [7.662, 7.28, 10.884], [1.506, 7.11, 12.698], [0.952, 5.04, 10.09], [9.959, 5.845, 7.723], [2.048, 3.235, 6.581], [8.904, 8.259, 10.559], [10.395, 0.1, 8.118], [6.866, 7.008, 9.51], [1.39, 3.783, 9.108], [3.802, 5.15, 5.949], [4.441, 9.723, 9.822], [3.05, 10.61, 11.846], [8.996, 0.065, 7.256], [8.357, 5.869, 11.451], [4.77, 4.078, 12.264], [0.916, 9.347, 7.857], [7.895, 4.405, 12.039], [5.733, 2.595, 9.747], [2.123, 0.524, 15.116], [6.688, 1.162, 6.369], [6.318, 4.501, 12.435], [2.917, 7.122, 7.465], [5.467, 10.001, 12.295], [9.939, 10.062, 17.693], [3.063, 0.637, 20.498], [0.416, 9.172, 20.152], [6.335, 0.89, 24.668], [9.994, 4.923, 18.57], [6.488, 3.856, 17.08], [8.265, 6.666, 23.028], [0.669, 2.624, 17.702], [2.461, 10.761, 17.89], [9.529, 4.626, 22.286], [4.489, 2.438, 12.472], [9.615, 1.534, 18.41], [6.655, 10.658, 19.752], [7.309, 7.807, 15.97], [4.2, 0.77, 16.8], [4.87, 7.296, 20.018], [-0.228, 3.005, 21.293], [4.862, 6.466, 23.537], [8.671, 6.523, 18.01], [5.207, 2.912, 21.779], [9.062, 7.576, 13.54], [3.175, 10.058, 23.496], [1.087, 4.134, 16.026], [9.943, 6.583, 21.797], [7.201, 8.244, 22.322], [8.353, 1.665, 16.863], [2.601, 3.032, 15.184], [5.923, 5.73, 19.014], [6.247, 5.468, 24.512], [3.965, 2.804, 17.603], [-0.033, 8.167, 22.792], [5.095, 10.509, 23.477], [2.738, 6.695, 17.701], [6.022, 8.973, 20.658], [7.009, 3.333, 22.578], [5.746, 6.736, 21.757], [8.601, 11.036, 20.017], [3.148, 8.328, 21.127], [1.587, 3.13, 22.412], [10.193, 6.465, 19.844], [2.339, 1.201, 22.24], [5.66, 8.537, 23.648], [1.099, 4.087, 20.041], [5.409, 3.728, 18.737], [3.29, 5.968, 19.64], [5.98, 0.922, 21.86], [4.221, 4.753, 22.514], [4.96, 1.694, 15.255], [3.108, 7.198, 24.04], [2.527, 4.817, 21.294], [7.631, 9.187, 18.448], [9.458, 8.285, 18.924], [8.143, 9.924, 22.939], [9.487, 1.458, 22.383], [9.937, 9.496, 15.108], [8.5, 3.054, 24.617], [0.596, 1.433, 20.226], [1.436, 6.292, 22.005], [4.055, 1.944, 23.064], [2.318, 9.437, 19.528], [9.168, 3.312, 19.521], [7.777, 1.582, 23.498], [3.838, 3.394, 20.294], [9.791, 10.042, 21.661], [7.901, 4.709, 23.713], [8.681, 8.243, 20.871], [3.152, 5.323, 16.164], [1.244, 8.097, 18.026], [2.058, 8.325, 22.795], [1.054, 10.256, 22.544], [8.1, 3.405, 15.487], [6.913, 6.208, 17.058], [0.906, 5.556, 14.704], [3.781, 8.369, 18.672], [2.884, 8.05, 15.936], [9.505, 4.395, 16.614], [6.9, 5.238, 15.229], [2.856, 6.435, 14.208], [8.026, 9.883, 16.378], [4.606, 3.806, 15.491], [4.059, 4.8, 13.519], [5.082, 9.634, 15.999], [4.836, 7.472, 14.398], [4.988, 7.019, 16.994], [6.929, 7.061, 13.937], [10.264, 5.859, 12.989], [2.277, 2.296, 19.059], [6.091, 0.773, 13.667], [1.158, 9.587, 16.342], [5.545, 0.613, 18.21], [9.841, 9.871, 12.371], [1.217, 5.364, 17.709]]}, "run_times": ["melt and quench of 2 cells with the learned potential PET-MAD, 64 runs (164 atoms): 4,088 to 6,541 s each on 4 vCPUs (AMD EPYC).", "r²SCAN relaxation in VASP, 127 runs (164 atoms): 902 to 9,894 s each on 16 vCPUs (AMD EPYC, Intel Xeon).", "HSE06 single point in VASP, 4 runs (164 atoms): 1,234 to 2,274 s each on 16 vCPUs (AMD EPYC).", "r²SCAN relaxation in VASP, with no result as it passed its time limit: 24,004 s on 16 vCPUs (AMD EPYC)."]}